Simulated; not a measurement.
{"formula": "Ca2RhP", "space_group": "Amm2", "property": "electric field gradients and quadrupole couplings", "method": {"name": "r²SCAN", "program": "dft", "known_error": "In our tests on 74 crystals, 83 quadrupole couplings of various elements lay typically 10% from the measured ones, and within 25% four times in five, though small ones can be far off."}, "notes": ["The gradients are for atoms at rest. Vzz is the tensor's principal value of largest size. A coupling is the size of eQVzz/h, for the isotope's tabulated quadrupole moment Q (Stone, IAEA, INDC(NDS)-0833, 2021). A site's number counts its element's sites in the structure's order."], "caution": "Some of these results are doubtful; see the notes after them.", "values": {"sites": {"Ca1": {"Vzz_1e21_V_per_m2": 2.24, "asymmetry": 0.51, "Vzz_axis": "along a", "isotope": "43Ca", "quadrupole_coupling_size_MHz": 2.21, "highest_NQR_line_MHz": 0.46}, "Ca2": {"Vzz_1e21_V_per_m2": -1.31, "asymmetry": 0.97, "Vzz_axis": "along b", "isotope": "43Ca", "quadrupole_coupling_size_MHz": 1.29, "highest_NQR_line_MHz": 0.249}, "Rh": {"Vzz_1e21_V_per_m2": -20.0, "asymmetry": 0.04}, "P": {"Vzz_1e21_V_per_m2": -1.8, "asymmetry": 0.02}}}, "structure": {"cell": {"a": 4.39, "b": 4.425, "c": 9.4}, "sites": [["Ca", "2a", 0, 0, 0], ["Ca", "2b", 0.5, 0, 0.2957], ["Rh", "2a", 0, 0, 0.6881], ["P", "2b", 0.5, 0, 0.6079]], "relaxed_in": "r²SCAN", "starting_structure": "a calculated one from the Alexandria database"}, "ground_state": {"method": "r²SCAN", "program": "dft", "energy_above_hull_meV_per_atom": 69, "magnetic_order": "none"}, "notes_on_the_results": {"notes": ["At Rh and P, a coarser mesh of k-points may change the gradient by up to a quarter, or by 0.04 × 10²¹ V/m² where it is small.", "Where the asymmetry is near 1, Vzz's sign and axis say little."]}, "run_times": {"this_property": ["r²SCAN single point with electric field gradients, 2 runs (4 atoms): 18 s (4,500 k-points) and 39 s (11,250 k-points) on 16 vCPUs (AMD EPYC)."]}}